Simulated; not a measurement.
{"formula": "Y2Ir7", "space_group": "R-3m", "property": "Mössbauer parameters", "of": {"nucleus": "193Ir"}, "method": {"name": "r²SCAN", "program": "dft", "known_error": "These runs use's own PAW data, which differ from the ground state's."}, "notes": ["Spin–orbit coupling is left out, which can move the gradients at and beside Ir. In our tests it moved some heavy elements' by next to nothing, and Bi's in Bi₂Se₃ by over half.", "Where the asymmetry is near 1, the signs and Vzz's axis say little."], "values": {"sites": {"Ir1": {"isomer_shift_mm_per_s": 0.9, "quadrupole_splitting_mm_per_s": -2.97, "Vzz_1e21_V_per_m2": -19.2, "asymmetry": 0, "Vzz_axis": "along c"}, "Ir2": {"isomer_shift_mm_per_s": 0.33, "quadrupole_splitting_mm_per_s": -1.46, "Vzz_1e21_V_per_m2": -9.49, "asymmetry": 0, "Vzz_axis": "along c"}, "Ir3": {"isomer_shift_mm_per_s": 0.44, "quadrupole_splitting_mm_per_s": -2.24, "Vzz_1e21_V_per_m2": -14.5, "asymmetry": 0, "Vzz_axis": "along c"}, "Ir4": {"isomer_shift_mm_per_s": 0.94, "quadrupole_splitting_mm_per_s": -2.47, "Vzz_1e21_V_per_m2": -14.0, "asymmetry": 0.96, "Vzz_axis": "at right angles to c"}, "Ir5": {"isomer_shift_mm_per_s": 1.16, "quadrupole_splitting_mm_per_s": -2.62, "Vzz_1e21_V_per_m2": -16.7, "asymmetry": 0.28, "Vzz_axis": "at 37° to its shortest bond (to Ir)"}}, "mean_isomer_shift_mm_per_s": 0.87}, "structure": {"cell": {"a": 5.265, "c": 39.181}, "sites": [["Y", "6c", 0, 0, 0.3529], ["Y", "6c", 0, 0, 0.4509], ["Ir", "3a", 0, 0, 0], ["Ir", "6c", 0, 0, 0.1108], ["Ir", "6c", 0, 0, 0.2224], ["Ir", "9d", 0.5, 0, 0.5], ["Ir", "18h", 0.1666, 0.8334, 0.7232]], "relaxed_in": "r²SCAN", "starting_structure": "a guess, made by putting other elements into another crystal's structure, and relaxing or resizing it with learned potentials"}, "ground_state": {"method": "r²SCAN", "program": "dft", "energy_above_hull_meV_per_atom": 36, "magnetic_order": "none"}, "notes_on_the_results": {"notes": ["The parameters are for atoms at rest. Velocities are for the γ ray of 73 keV. The splitting has the sign of eQVzz, for the ground level's tabulated quadrupole moment Q of +751 mb (Stone, IAEA, INDC(NDS)-0833, 2021). A site's number counts its element's sites in the structure's order.", "By Löwdin's projections in the DFT code, Ir1's d orbitals hold 7.97 electrons, and dxy + dx²−y² − (dxz + dyz)/2 − dz² is +0.25, with z along the axis of Vzz; Ir3's d orbitals hold 8.00 electrons, and dxy + dx²−y² − (dxz + dyz)/2 − dz² is +0.35, with z along the axis of Vzz; Ir5's d orbitals hold 7.92 electrons, and dxy + dx²−y² − (dxz + dyz)/2 − dz² is +0.23, with z along the axis of Vzz. These counts move charge from anions to cations, so they compare only between sites with like neighbours, and to about 0.03 electron. A positive imbalance makes Vzz more positive, but uneven p orbitals, which aren't counted, often outweigh it.", "The isomer shift is against Ir metal, from the density at the nucleus by a straight line that is fitted to the measured shifts of 7 sites. So few sites make the known error itself unsure, and five of them are complex ions, which we calculated in salts of our own choice."]}, "run_times": {"this_property": ["r²SCAN single point with electric field gradients (18 atoms, 722 k-points): 3.2 min on 4 vCPUs (Intel Xeon).", "r²SCAN single point with electric field gradients on a coarser k-mesh as a check (18 atoms, 392 k-points): 62 s on 4 vCPUs (Intel Xeon).", "r²SCAN single point (18 atoms, 392 k-points): 47 s on 16 vCPUs (Intel Xeon).", "Together these used 30 vCPU-minutes."]}}